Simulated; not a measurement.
{"film": "amorphous In–Zn oxide (In:Zn = 5:1)", "defect": "one F in place of an O", "series": "F atoms in place of O in amorphous In–Zn oxide (In:Zn = 5:1), from site to site", "method": "Plane-wave PAW DFT in our DFT code, at the one k-point (¼, ¼, ¼) and at the film's own fixed lattice. r²SCAN found the structures, with the middle of a smooth cutoff at 330 eV in the searches and then at 540 eV. HSE06, DD-PBE0 and HISS are single points at those structures, at 510 eV. DD-PBE0 has 1/ε∞ = 0.244 of exact exchange, by the film's calculated ε∞, and HISS is a double range-separated hybrid. An even number of electrons was relaxed without spin, and then tested for a lower magnetic state in r²SCAN, but not in the hybrids. \"HSE06, relaxed\" is no single point, but has each structure converged again in HSE06. At each charge DFT relaxed starting structures about the site. Where a first round of those gave a form of the wanted sort, with an even number of electrons, a learned potential proposed more. The lowest form of that sort was taken, which needn't be the lowest in the cell. Where hops were searched, it then settled, step by step, into any lower minimum that it reaches with its charge kept, either over less than 0.2 eV or, if that minimum is no hop away, by a way no higher than its lowest hop. The film wasn't annealed about it. At +1 it's the ion F⁻ at the chosen O's site, or within 2.5 Å of it. At −1, r²SCAN searched for a form that traps two further electrons on metals, of which one lies within 4.2 Å of that site or of the ion. Where there is none, or the level (+1/−1) lies over the conduction edge, it's a shallow donor as far as this search shows, and any such trap is at most metastable. Its starts had the ion at or beside its site, so that form and level are for an ion that has had no time to diffuse away. Parting into a neutral vacancy and a distant ion is often lower, and is estimated apart, where both were calculated. That adds the vacancy's formation energy to that of the added ion that is its cell's lowest in r²SCAN, with no interaction or barrier. Charge 0 wasn't searched, since all three traps of one electron that we tested gave it to the band in a larger cell. A formation energy has the Fermi level at the same method's conduction edge, counts F from ½F₂ and O from ½O₂ at rest, and has Kumagai and Oba's correction for a charge's images. A level (q/q′) is the Fermi level at which those charges' lowest forms tie. Unless they say otherwise, levels are counted from the same method's conduction edge in the perfect cell, with its atoms at rest, so a positive one is in the band. The valence edge is that cell's highest filled level, and a level under it means that the holes would rather be in the band. Two charges' forms may lie at different places, and what is calculated from both then includes the energy of that move. The edges are from a 2×2×2 mesh through Γ. Electrons that spread over more than a quarter of the atoms are the band's, and give no value. Atoms' charges and spins, lengths and harmonic wavenumbers are r²SCAN's, the last with all but the defect's own atoms held. A free energy adds the ideal gases, those atoms' modes and an O₂'s spin states, less the chosen O's three modes for each O of the film that those atoms include or replace, and no other change in the film's vibrations or edges. To see whether the glass itself had relaxed, each of r²SCAN's forms was undone and relaxed, which can miss a gain. A form one hop away wasn't, and may include one. It's the end of a hop that was recorded, and others may end lower. In, Ga and Zn count as bonded to O, F or N within 2.65, 2.35 and 2.5 Å, and to Cl within 0.35 more. Two anions are bonded within 2.1 Å, or 2.3 with Cl. A metal's count of O leaves out an added O₂. Its bond to O is broken or made if it passes that length by 0.15 Å on both sides. Coordinates are in Å from the middle of the defect's anions, or from the O that has most of a lone hole, as are a form's distances to the chosen site and to other forms. The film's change leaves out any atom that is added or taken out, with its bonds.", "film's_making": "The film is modelled by 7 cubic, periodic and stoichiometric cells of 174 atoms, with no surface and no hydrogen of their own. A learned potential cooled each from a melt, at 30 K/ps from 1,900 to 700 K, at no pressure. Most compositions were cooled more slowly, but those like this one then tend to crystallise. 1 more of this film's cells was dropped for beginning to crystallise. r²SCAN relaxed the cells to zero pressure, though a cube keeps a shear stress of about 1 GPa, and aged them: it put a vacancy (neutral, and +2) or a proton at each O, or a hydride beside each metal atom, relaxed, undid that and relaxed again, and kept any form that was over 0.04 eV lower with no O–O or metal–metal bond. A wider search can still find lower ones. A sputtered or ALD film isn't made so, and its structure may differ.", "known_errors": "At 30 sites of ten such defects in three compositions, r²SCAN's search was repeated with up to twice the starts and other random shakes. Of their 55 forms, 51 kept their energy within 0.05 eV. The other four differed by 0.3 to 0.5 eV (20 to 35% of r²SCAN's mean gap), two each way, so a search can miss a lower form. The two that fell were among the five traps beside F or Cl, so the level (+1/−1) may well be too high, there by 0.15 eV. In cells four times as large, relaxed again in r²SCAN at the lower cutoff and with no new search, 55 formation energies moved by 0.13 eV, and 39 levels by 0.12 (root mean squares; both about 9% of that gap). Those of charged added O, of two holes and of two trapped electrons moved by up to 0.5. At the same structures, 16 r²SCAN levels differed in VASP by 0.04 eV, and 47 formation energies by 0.08 (root mean squares; 3 and 6% of that gap). From each method's conduction edge, 27 two-electron levels of added O, and of N, F or Cl in an O's place, lay on average 0.60 eV higher in r²SCAN than in the RPA with G₀W₀'s edge, and 0.42 higher in HSE06 (20 and 14% of G₀W₀'s gap). DD-PBE0's and HISS's differed from the RPA's by 2 and 4% of it (root mean squares).", "lab_check": "No energy or level of this defect in an amorphous film was compared with a measurement, so those and their trends with composition are unchecked. In crystals, the enthalpies of making ZnF₂ and GaF₃ from their metals' oxides and F₂, with O₂ given off, were compared with measured ones, at 298 K and with r²SCAN's harmonic modes. HSE06's were 2.5% off (0.05 eV for each F; a root mean square), within our bar of 0.2 eV, r²SCAN's and DD-PBE0's 3%, and HISS's 6%. In crystalline In₂O₃ and ZnO, r²SCAN's search found no form that traps further electrons. That agrees with measured films of In₂O₃ and (Mg,Zn)O, in which F is a shallow donor, though most of their F gives no carrier. HSE06's gap of amorphous InGaZnO₄ is 21% under measured ones, and DD-PBE0's and HISS's are 8 to 9% over.", "cell": {"atoms": "In60 Zn12 O102", "side_Å": 13.3, "film's_density_g/cm³": 6.63}, "site": "cell 1, site 151 (In4Zn), an O that was chosen at random, apart from its cell's others", "that_O_in_the_perfect_film": {"its_metals_(and_how_many_O_each_has)": "Zn at 2.04 Å (5 O), In at 2.27 Å (6 O), In at 2.32 Å (6 O), In at 2.43 Å (6 O), In at 2.53 Å (6 O)", "Bader_charge_e": -1.31, "electron's_potential_energy_over_the_mean_at_O_eV": 0.16, "atoms_within_3.5_Å_of_it_xyz": "O 0.00 0.00 0.00; Zn 0.26 -1.99 -0.40; In 0.71 0.63 -2.07; In 1.27 -0.06 1.94; In -2.35 -0.53 -0.31; In -0.66 2.40 0.44; O 1.24 2.09 1.33; O -1.62 0.02 -2.27; O 0.75 -2.16 1.78; O 0.82 -1.51 -2.44; O -0.18 2.56 -1.64; O -2.60 1.65 -0.22; O -1.62 -2.63 -0.91; O -0.46 -0.13 3.23; O 3.13 0.13 0.92; Zn 2.84 1.86 0.12; O -2.59 -1.67 1.48"}, "cell's_gap_eV": {"r²SCAN": 0.87, "HSE06": 1.89, "DD-PBE0": 2.52, "HISS": 2.82, "HSE06, relaxed": 1.94}, "calculated_static_permittivity_in_the_correction": 15.4, "charges": [{"charge": "+1", "starting_structures": "26", "it_is": "a fluoride ion", "its_anions": [{"atom": "F", "its_metals_(and_how_many_O_each_has)": "Zn at 2.21 Å (4 O), In at 2.36 Å (5 O), In at 2.43 Å (5 O), In at 2.62 Å (5 O)", "Bader_charge_e": -0.82}], "from_the_chosen_site_Å": 0.07, "film's_change": {"furthest_move": "In by 0.57 Å", "move_over_0.5_Å": "1 In", "bonds_broken": "1 In–O", "bonds_made": "1 In–O"}, "atoms_within_3.5_Å_xyz": "F 0.00 0.00 0.00; Zn 0.19 -2.16 -0.44; In 0.68 0.64 -2.17; In 1.35 -0.09 2.02; In -0.71 2.49 0.44; O 1.18 2.00 1.31; In -2.58 -0.57 -0.33; O -1.60 0.01 -2.21; O 0.74 -2.13 1.61; O 0.77 -1.51 -2.34; O -0.18 2.52 -1.62; O -2.61 1.61 -0.21; O -0.44 -0.17 3.18; O -1.70 -2.58 -0.93; O 3.11 0.11 0.87; Zn 2.78 1.85 0.09; O -2.65 -1.73 1.47", "its_own_atoms'_wavenumbers_cm⁻¹": [287, 242, 151], "formation_energy_eV": {"r²SCAN": -1.87, "HSE06": -1.77, "DD-PBE0": -1.48, "HISS": -1.49, "HSE06, relaxed": -1.72}, "of_which_the_images'_correction_in_r²SCAN_eV": 0.09, "to_add_for_a_free_energy_eV": {"against": "1 bar of F₂ and 0.2 bar of O₂"}}, {"charge": "−1", "starting_structures": "48, of which 29 shared their charge with a band, or had no bond to hold it", "it_is": "a fluoride ion, with two electrons trapped near it", "its_anions": [{"atom": "F", "its_metals_(and_how_many_O_each_has)": "Zn at 2.13 Å (4 O), In at 2.42 Å (5 O), In at 2.43 Å (5 O), In at 2.59 Å (5 O)", "Bader_charge_e": -0.82}], "trapped_electrons": {"of_the_highest_filled_level": "In with 4 O has 17% (and gains 0.62 e), In with 4 O has 11% (and gains 0.42 e)", "closest_of_those_metals": "In–In at 2.88 Å, against 3.64 in the perfect film"}, "from_the_chosen_site_Å": 0.69, "film's_change": {"furthest_move": "O by 1.84 Å", "move_over_0.5_Å": "4 O, 3 In and 1 Zn", "bonds_broken": "5 In–O and 1 Zn–O", "bonds_made": "4 In–O and 2 Zn–O"}, "atoms_within_3.5_Å_xyz": "F 0.00 0.00 0.00; Zn 0.76 -1.88 -0.68; In -0.24 2.41 0.07; In -2.37 -0.39 -0.37; In 1.93 0.04 1.73; O 1.36 -2.01 1.35; O 1.68 2.10 0.97; O -2.24 1.73 -0.51; O 0.05 2.10 -2.01; O 0.16 -0.13 2.92; O -2.10 -1.83 1.15; O -1.72 -0.46 -2.46; O 1.36 -1.20 -2.52; In 1.74 0.99 -2.55; O -0.86 -2.93 -1.28; In -0.50 -2.13 2.57; O -1.15 2.52 2.00; O 3.47 0.27 0.30", "its_own_atoms'_wavenumbers_cm⁻¹": [272, 215, 178], "trapped_electrons'_Kohn–Sham_level_from_the_conduction_edge_eV": {"r²SCAN": -0.03, "HSE06": -0.5, "DD-PBE0": -1.1, "HISS": -0.94, "HSE06, relaxed": -0.63}, "formation_energy_eV": {"r²SCAN": 0.76, "HSE06": 0.57, "DD-PBE0": 0.29, "HISS": 0.41, "HSE06, relaxed": 0.55}, "of_which_the_images'_correction_in_r²SCAN_eV": 0.02, "to_add_for_a_free_energy_eV": {"against": "1 bar of F₂ and 0.2 bar of O₂"}}], "between_the_charges'_forms_in_r²SCAN_Å": {"+1 and −1": 0.7}, "levels_from_the_conduction_edge_eV": {"(+1/−1)": {"r²SCAN": 1.31, "HSE06": 1.17, "DD-PBE0": 0.89, "HISS": 0.95, "HSE06, relaxed": 1.13}}, "stablest_of_these_charges_at_the_conduction_edge,_before_any_hop": {"r²SCAN": "+1", "HSE06": "+1", "DD-PBE0": "+1", "HISS": "+1", "HSE06, relaxed": "+1"}, "those_methods_agree_on_it": true, "formation_energy_of_this_site's_bare_vacancy,_before_any_settling_elsewhere,_by_charge_eV": {"+2": {"r²SCAN": 2.32, "HSE06": 2.35, "DD-PBE0": 2.93, "HISS": 3.36, "HSE06, relaxed": 2.43}}, "energy_of_filling_it_from_½F₂,_with_electrons_at_the_conduction_edge_eV": {"from charge +2 to +1": {"r²SCAN": -4.19, "HSE06": -4.12, "DD-PBE0": -4.41, "HISS": -4.85, "HSE06, relaxed": -4.14}}, "notes": ["At charge −1, in r²SCAN, the highest filled level lies over the conduction edge or within 0.3 eV of it, so in a larger cell the band may take its electrons.", "In r²SCAN, HSE06, DD-PBE0, HISS and relaxed HSE06 it's a shallow donor here, unless the ion can leave its site behind, and this form at −1 is at most metastable."], "note_on_the_runs": "A run of rough relaxations has up to four, with the time of all and the steps of the longest.", "run_times": ["rough r²SCAN relaxations of a search, in our DFT code, 31 runs (174 atoms): 95 to 2,148 s each on 4 vCPUs (AMD EPYC, Intel Xeon).", "relaxations with a learned potential, and not DFT (174 atoms): 6 s on one shared H100.", "r²SCAN relaxation and single point, in our DFT code, 4 runs (174 atoms): 207 to 298 s each on 8 vCPUs (AMD EPYC).", "single points in HSE06, DD-PBE0, HISS, with the search for lower states, in our DFT code, 2 runs (174 atoms): 943 to 1,456 s each on 16 vCPUs (AMD EPYC, Intel Xeon).", "HSE06 relaxation and single point, in our DFT code, 2 runs (174 atoms): 680 to 774 s each on 16 vCPUs (AMD EPYC).", "r²SCAN force constants by finite differences, in our DFT code, 3 runs (174 atoms): 220 to 276 s each on 8 vCPUs (AMD EPYC).", "the molecule F₂ in each method, with its modes, in our DFT code (2 atoms): 262 s on 8 vCPUs (AMD EPYC 9755).", "the molecule O₂ in each method, in our DFT code (2 atoms): 76 s on one H200.", "rough r²SCAN relaxations of a search, in our DFT code (174 atoms): 17 s on one H200.", "r²SCAN relaxation and single point, in our DFT code (174 atoms): 19 s on one H200.", "single points in HSE06, DD-PBE0, HISS, with the search for lower states, in our DFT code (174 atoms): 64 s on one H200.", "HSE06 relaxation and single point, in our DFT code (174 atoms): 21 s on one H200.", "single points in r²SCAN, HSE06, DD-PBE0, HISS, with the search for lower states, in our DFT code (174 atoms): 143 s on one H200.", "single points in HSE06, with the search for lower states, in our DFT code (174 atoms): 45 s on one H200."]}